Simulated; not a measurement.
{"formula": "CdZn4Se4S", "space_group": "Imm2", "property": "spin–orbit splittings at the band edges", "method": {"name": "r²SCAN with spin–orbit coupling", "program": "dft", "known_error": "In our tests on 11 semiconductors with no atom heavier than tellurium, r²SCAN's split-off energies were typically 5% under the measured ones (in Carrier and Wei, arXiv:cond-mat/0403409), while its gaps are usually too narrow, and its spin splittings have had only one test against measurement (Sakano et al., arXiv:1205.3005)."}, "notes": ["The bands, and so the gap, were made self-consistent with spin–orbit coupling, with no atom moved.", "The remaining notes are on the crystal's structure and ground state.", "The gap in r²SCAN is typically 20 to 30% too narrow, by our tests."], "values": {"r²SCAN_gap_without_the_coupling_eV": 1.75, "r²SCAN_gap_with_the_coupling_eV": 1.66, "valence_top_at": "Γ", "conduction_bottom_at": "Γ", "valence_split_off_energy_eV": 0.31, "valence_spin_splitting_meV": 0, "valence_spin_splitting_coefficient_α_eV_Å": 0.07, "conduction_spin_splitting_meV": 0, "conduction_spin_splitting_coefficient_α_eV_Å": "under 0.05"}, "structure": {"cell": {"a": 4.029, "b": 20.111, "c": 5.722}, "sites": [["Cd", "2a", 0, 0, 0], ["Zn", "4d", 0, 0.203, 0.0214], ["Zn", "4d", 0, 0.4007, 0.0199], ["Se", "4d", 0, 0.1049, 0.276], ["Se", "4d", 0, 0.3016, 0.2744], ["S", "2b", 0, 0.5, 0.2311]], "relaxed_in": "r²SCAN", "starting_structure": "a calculated one from the Materials Project"}, "ground_state": {"method": "r²SCAN", "program": "dft", "energy_above_hull_meV_per_atom": 13, "magnetic_order": "none"}, "notes_on_the_results": {"notes": ["Without the coupling, the valence edge at Γ has three levels within 38 meV. With it, the second pair of levels there lies 27 meV lower than the first, and the third 329 meV lower. That fits one threefold level which the crystal field has split, with a split-off energy of 314 meV, though the levels' orbitals weren't examined.", "Without the coupling, the conduction edge isn't a threefold level that lies clear of the other bands, so it gets no split-off energy.", "Spins at the valence edge: the band's two branches lie within 1 meV of each other. Near Γ they part by 2αk, with a linear coefficient α of 0.07 eV Å across [0 0 1] and next to nothing along it. The spins keep mostly to one axis, along [0 1 0]. Their component along it makes up 95% of their squared length, with each direction of k weighted by its splitting squared. But the spin–orbit field that splits the branches keeps less to one axis than the spins do, since they follow it more fully along some axes than along others. The field's share, which is the largest α² over the sum of α² along α's three principal axes, is 77%, and counts as the overall share.", "Spins at the conduction edge: the band's two branches lie within 1 meV of each other. Near Γ they have no splitting that is linear in k, or one with a coefficient under 0.05 eV Å."]}, "run_times": {"this_property": ["r²SCAN+SOC single point with band energies (10 atoms, 40 k-points, with a search for the band edges): 2.6 min on 16 vCPUs (Intel Xeon)."]}}